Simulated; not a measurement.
{"material": "amorphous SiO₂/largely crystalline HfO₂ with an oxide layer of 75% Ta and 25% Dy", "family": "dipole layers between amorphous silica and largely crystalline hafnia", "design": {"dopant": "Dy", "codopant": "Ta", "share": 75}, "added_cations_1e14_per_cm2": {"Dy": 1.81, "Ta": 5.44}, "method": "Learned potentials made this structure. NEP89 quenched the two films, and PET-MAD relaxed them, and then, with every mass set to 25 u, melted the middle of the stack at 5000 K, held it at 3200 K for 4.5 ps, cooled it to 1400 K in 9 ps and then to 100 K, and relaxed it. r²SCAN in our DFT code at 500 eV (PAW, Γ point, dipole correction) then relaxed it for up to 12 steps, towards 0.12 eV/Å. Atoms tagged 0 stayed where the potentials put them, and those tagged 2 moved as one body. The undoped stacks' and crystalline oxides' values were calculated beforehand in our DFT code, with the same PAW files. A threshold shift is the vacuum step of a blank, which is the same stack with a layer of HfO₂, less this stack's. The learned potential is poor for open 4f shells, so it melted Y in place of Dy, and only the DFT relaxation tells the two apart. There Dy is trivalent, with its 4f electrons held in the core, so their levels are left out of the gap.", "check_against_measurements": "This method missed its check: for six elements, differences between mean shifts were 0.32 V off, where 0.25 was allowed and predicting no change gives 0.44. That supports a large change's direction, and not its size. The other quantities are unchecked. Measured with Dy alone, in other stacks: about −0.25 V from a 1 nm cap, of which an unknown share reached the interface (Van Elshocht et al., Journal of Vacuum Science and Technology B 27, 209, 2009).", "limits": "There is no silicon channel, gate metal or fixed charge, and the layer was put at the interface by hand. The potentials have no explicit long-range electrostatics. PET-MAD's energies favour large dipoles more than r²SCAN's do, so it probably exaggerates differences between layers. The slab's free faces can set its gap. The melt's height is fixed by an assumed volume for each oxide, which the added thickness mostly repeats.", "note": "This is one small glass. Its step scatters from glass to glass by 0.6 to 1.2 V, depending on the layer, so only the mean of many is a prediction. A state's shares are as our DFT code divides it among the atoms, and another division would give other shares.", "caution": "Some of these results are doubtful; see the notes after them.", "zero_of_the_shifts": "The blank only adds HfO₂ to HfO₂, which should shift nothing, yet its vacuum step lies 0.26 ± 0.05 V from that of the stack with no layer, for an unknown cause. So the zero of these shifts is unsure by about that much, and those from the blank were mostly more negative than the measured ones. This layer's mean shift is negative from the blank and positive from the stack with no layer, so the calculation doesn't show which way it moves a threshold.", "threshold_shift_of_all_cells_V": {"mean": -0.129, "standard_error": 0.079, "cells": 127, "mean_from_the_stack_with_no_layer": 0.136}, "r2SCAN": {"vacuum_step_hafnia_less_silica_eV": -1.213, "slab_gap_eV": 3.672, "highest_filled_state_shares": {"O": 0.95, "Si": 0.0, "Hf": 0.04, "Ta": 0.01, "Dy": 0.0}, "lowest_empty_state_shares": {"O": 0.36, "Si": 0.01, "Hf": 0.07, "Ta": 0.56, "Dy": 0.0}, "threshold_shift_V": -0.447, "largest_force_left_eV_per_angstrom": 0.09, "dopants": {"Dy": {"effective_coordination_number": 5.78, "oxygen_bond_angstrom": 2.302, "share_of_its_oxygens_on_Si": 0.17, "share_of_its_oxygens_on_Hf": 0.83}, "Ta": {"effective_coordination_number": 5.24, "oxygen_bond_angstrom": 1.955, "share_of_its_oxygens_on_Si": 0.25, "share_of_its_oxygens_on_Hf": 0.71}}, "Si_O_Si_bridges": 44, "oxygens_on_one_Si": 8, "O_O_bonds": 0}, "structure_from_the_learned_potentials": {"cell_angstrom": [10.5, 10.5, 30.0], "elements": "O O O O O O Si O O O O Si O Si O O O O O O Si Si O O O Si O O Si Si O O Si O O O Si Si O O O Si O Si O Si O O O O O Si Si Si O O Si Si O Si O Si O Si O O O Si O O O Si O Hf Hf O O Hf O Hf Hf O O Hf O O Hf O O O O O Hf Hf Hf O O O O O O Hf O Hf O O O Hf O Hf O Hf Hf Hf O O Hf O O O O O O Hf O O O O O O O O Hf O O O Hf Hf O O Hf Hf O O O O O Ta O Ta Ta O O O O O O Dy Ta O Ta O O O O O O O Dy Ta", "tags": "01110010100100101010101110010100001011001011010001100111001001001101110112221122112222222111111122212222122211122111112121111222112112212122211111111111111111111111111111", "positions_angstrom": [[5.513, 0.102, 5.751], [10.035, 0.751, 10.231], [10.376, 6.008, 12.371], [6.251, 7.2, 10.449], [1.048, 9.253, 6.514], [4.401, 6.578, 8.639], [4.305, 3.644, 9.924], [0.268, 1.223, 5.71], [3.877, 1.68, 15.96], [9.171, 1.807, 7.696], [7.974, 6.078, 5.582], [4.615, 2.136, 12.548], [6.774, 4.021, 6.56], [9.333, 6.546, 8.323], [7.274, 5.584, 16.708], [2.059, 8.61, 8.828], [0.197, 0.275, 12.748], [5.366, 3.629, 8.641], [9.26, 6.412, 9.967], [2.837, 3.448, 9.201], [5.033, 7.736, 9.548], [8.251, 4.642, 6.36], [4.42, 4.916, 11.025], [9.476, 2.362, 13.51], [5.922, 3.012, 12.877], [6.03, 10.327, 8.765], [4.247, 4.987, 6.597], [6.35, 0.141, 10.283], [10.263, 1.562, 8.848], [2.33, 8.737, 10.388], [8.074, 7.434, 7.769], [4.642, 2.486, 6.342], [9.298, 1.867, 6.076], [9.106, 3.44, 5.638], [1.262, 1.867, 15.164], [2.879, 0.58, 6.25], [6.454, 0.122, 11.903], [1.34, 6.16, 11.691], [4.71, 0.629, 8.224], [7.489, 8.835, 5.655], [3.326, 2.406, 13.537], [4.408, 0.924, 6.634], [1.366, 7.63, 11.042], [2.78, 2.475, 15.069], [7.22, 0.104, 7.711], [4.185, 5.563, 12.538], [5.75, 8.758, 8.528], [9.016, 5.047, 7.749], [2.831, 7.26, 6.694], [1.449, 2.242, 11.263], [1.957, 10.194, 10.936], [1.318, 0.357, 6.63], [1.547, 7.996, 7.421], [1.48, 3.413, 10.113], [4.403, 4.815, 13.918], [1.391, 4.914, 10.675], [7.268, 7.373, 6.335], [4.265, 6.544, 7.017], [6.706, 9.08, 12.356], [5.257, 3.793, 7.029], [1.049, 0.831, 8.167], [6.56, 7.529, 11.985], [5.643, 7.14, 6.375], [7.098, 10.354, 6.099], [4.36, 2.39, 10.954], [3.928, 8.4, 10.553], [0.276, 7.023, 7.703], [0.776, 0.745, 11.332], [5.346, 6.797, 12.828], [0.199, 3.093, 9.204], [8.124, 0.929, 5.438], [9.005, 5.87, 11.499], [2.298, 9.542, 20.961], [0.575, 1.912, 24.132], [0.576, 7.167, 24.13], [5.828, 3.065, 24.553], [9.14, 7.907, 16.629], [5.867, 5.445, 18.205], [9.329, 8.316, 24.555], [9.326, 9.752, 23.026], [7.911, 3.4, 16.513], [9.561, 10.261, 17.33], [2.32, 8.314, 24.556], [7.575, 7.168, 24.135], [7.575, 0.663, 22.545], [4.075, 0.662, 22.543], [2.326, 4.501, 23.033], [5.826, 8.316, 24.562], [9.326, 5.874, 24.503], [5.833, 4.03, 20.883], [7.485, 3.988, 18.575], [3.676, 9.672, 18.876], [7.661, 8.112, 20.366], [2.556, 5.327, 17.413], [9.206, 0.29, 19.228], [7.698, 9.256, 18.747], [7.579, 3.389, 22.738], [4.076, 5.914, 22.548], [0.579, 5.905, 22.55], [7.163, 6.49, 19.313], [0.577, 3.38, 22.741], [4.075, 7.165, 24.134], [5.823, 0.625, 24.5], [2.324, 9.75, 23.025], [7.575, 3.974, 14.58], [0.576, 8.629, 22.732], [2.328, 5.872, 24.504], [5.827, 4.505, 23.029], [9.861, 2.356, 18.526], [0.543, 8.704, 16.851], [9.453, 3.926, 20.86], [5.825, 9.753, 23.031], [9.329, 4.503, 23.032], [7.639, 3.207, 20.373], [0.84, 9.188, 18.883], [5.724, 3.557, 16.734], [3.979, 3.373, 20.343], [4.881, 2.072, 18.957], [2.324, 3.062, 24.561], [1.059, 6.656, 17.314], [4.076, 3.388, 22.744], [2.371, 7.047, 20.271], [4.799, 7.401, 18.76], [3.933, 8.31, 20.422], [9.807, 4.335, 16.746], [9.324, 0.622, 24.498], [4.077, 8.636, 22.745], [0.575, 0.656, 22.547], [5.844, 8.828, 20.947], [7.717, 1.366, 19.917], [7.574, 5.915, 22.55], [7.202, 1.454, 16.885], [7.718, 9.516, 16.609], [9.326, 3.064, 24.558], [5.824, 5.874, 24.503], [2.664, 6.13, 12.606], [7.576, 1.919, 24.128], [0.673, 7.967, 20.597], [7.575, 8.636, 22.744], [2.324, 0.62, 24.497], [4.075, 1.915, 24.129], [0.697, 3.035, 20.235], [0.417, 0.961, 20.122], [9.628, 7.008, 19.892], [8.418, 10.278, 14.85], [0.606, 9.734, 15.189], [9.483, 2.025, 15.967], [2.103, 0.294, 19.283], [2.243, 4.218, 20.95], [5.32, 1.719, 17.209], [10.046, 0.665, 14.51], [8.412, 4.342, 11.612], [7.608, 1.181, 12.253], [2.327, 3.822, 16.03], [9.312, 9.399, 20.874], [1.68, 1.225, 17.719], [1.336, 3.942, 18.467], [9.166, 6.119, 17.899], [7.876, 3.024, 12.899], [6.113, 8.056, 16.048], [0.467, 2.748, 16.968], [5.505, 10.197, 17.084], [3.991, 4.702, 18.828], [7.94, 6.781, 12.346], [2.646, 1.836, 20.268], [2.84, 8.613, 16.549], [5.059, 0.568, 12.622], [4.366, 6.13, 16.67], [5.916, 5.847, 15.002], [4.545, 8.494, 17.175]]}, "structure_after_r2SCAN": {"cell_angstrom": [10.5, 10.5, 30.0], "elements": "O O O O O O Si O O O O Si O Si O O O O O O Si Si O O O Si O O Si Si O O Si O O O Si Si O O O Si O Si O Si O O O O O Si Si Si O O Si Si O Si O Si O Si O O O Si O O O Si O Hf Hf O O Hf O Hf Hf O O Hf O O Hf O O O O O Hf Hf Hf O O O O O O Hf O Hf O O O Hf O Hf O Hf Hf Hf O O Hf O O O O O O Hf O O O O O O O O Hf O O O Hf Hf O O Hf Hf O O O O O Ta O Ta Ta O O O O O O Dy Ta O Ta O O O O O O O Dy Ta", "tags": "01110010100100101010101110010100001011001011010001100111001001001101110112221122112222222111111122212222122211122111112121111222112112212122211111111111111111111111111111", "positions_angstrom": [[5.513, 0.102, 5.751], [10.12, 0.754, 10.247], [10.456, 6.093, 12.382], [6.321, 7.089, 10.37], [1.048, 9.253, 6.514], [4.401, 6.578, 8.639], [4.321, 3.593, 9.909], [0.268, 1.223, 5.71], [4.533, 1.504, 15.664], [9.171, 1.807, 7.696], [7.974, 6.078, 5.582], [4.951, 2.052, 12.377], [6.774, 4.021, 6.56], [9.333, 6.546, 8.323], [7.904, 5.378, 16.478], [2.059, 8.61, 8.828], [0.528, 0.13, 12.659], [5.366, 3.629, 8.641], [9.296, 6.417, 9.97], [2.837, 3.448, 9.201], [5.094, 7.703, 9.533], [8.251, 4.642, 6.36], [4.435, 4.826, 11.04], [9.826, 2.151, 13.451], [6.296, 2.916, 12.6], [6.03, 10.327, 8.765], [4.247, 4.987, 6.597], [6.491, 0.107, 10.249], [10.263, 1.562, 8.848], [2.448, 8.754, 10.365], [8.074, 7.434, 7.769], [4.642, 2.486, 6.342], [9.298, 1.867, 6.076], [9.106, 3.44, 5.638], [1.839, 1.65, 15.068], [2.879, 0.58, 6.25], [6.708, -0.025, 11.849], [1.45, 6.164, 11.742], [4.71, 0.629, 8.224], [7.489, 8.835, 5.655], [3.688, 2.364, 13.359], [4.408, 0.924, 6.634], [1.575, 7.654, 11.149], [3.334, 2.307, 14.928], [7.22, 0.104, 7.711], [4.283, 5.467, 12.566], [5.75, 8.758, 8.528], [9.016, 5.047, 7.749], [2.831, 7.26, 6.694], [1.518, 2.284, 11.257], [2.148, 10.269, 10.778], [1.318, 0.357, 6.63], [1.547, 7.996, 7.421], [1.484, 3.45, 10.106], [4.724, 4.697, 13.876], [1.4, 4.961, 10.66], [7.268, 7.373, 6.335], [4.265, 6.544, 7.017], [6.928, 8.914, 12.245], [5.257, 3.793, 7.029], [1.049, 0.831, 8.167], [6.628, 7.377, 11.913], [5.643, 7.14, 6.375], [7.098, 10.354, 6.099], [4.519, 2.278, 10.828], [4.035, 8.408, 10.541], [0.276, 7.023, 7.703], [0.945, 0.751, 11.252], [5.371, 6.77, 12.757], [0.205, 3.096, 9.205], [8.124, 0.929, 5.438], [9.142, 5.772, 11.472], [3.086, 9.25, 20.735], [1.386, 1.607, 23.904], [1.387, 6.862, 23.903], [6.639, 2.76, 24.326], [9.799, 7.652, 16.43], [6.559, 5.234, 17.998], [10.14, 8.011, 24.327], [10.138, 9.447, 22.799], [8.521, 3.207, 16.288], [10.255, 10.025, 17.1], [3.132, 8.009, 24.329], [8.386, 6.863, 23.908], [8.386, 0.358, 22.318], [4.886, 0.357, 22.316], [3.137, 4.196, 22.806], [6.637, 8.011, 24.335], [10.137, 5.569, 24.276], [6.627, 3.731, 20.648], [8.245, 3.769, 18.335], [4.404, 9.387, 18.627], [8.446, 7.836, 20.173], [3.212, 5.118, 17.317], [9.948, 0.027, 19.021], [8.448, 8.993, 18.561], [8.39, 3.084, 22.511], [4.887, 5.609, 22.321], [1.39, 5.6, 22.323], [7.912, 6.23, 19.117], [1.388, 3.074, 22.514], [4.886, 6.86, 23.907], [6.634, 0.32, 24.273], [3.136, 9.445, 22.798], [7.956, 3.78, 14.391], [1.387, 8.324, 22.504], [3.139, 5.567, 24.277], [6.638, 4.2, 22.802], [10.593, 2.104, 18.408], [1.218, 8.447, 16.625], [10.239, 3.671, 20.664], [6.636, 9.448, 22.804], [10.14, 4.198, 22.805], [8.442, 2.96, 20.115], [1.58, 8.953, 18.643], [6.336, 3.362, 16.612], [4.761, 3.077, 20.132], [5.537, 1.758, 18.722], [3.135, 2.756, 24.334], [1.699, 6.412, 17.145], [4.887, 3.083, 22.517], [3.148, 6.797, 19.922], [5.601, 7.186, 18.526], [4.72, 8.055, 20.176], [10.443, 4.104, 16.55], [10.136, 0.317, 24.271], [4.888, 8.331, 22.518], [1.386, 0.35, 22.32], [6.629, 8.557, 20.729], [8.458, 1.114, 19.693], [8.386, 5.61, 22.323], [7.814, 1.28, 16.634], [8.358, 9.184, 16.438], [10.137, 2.759, 24.331], [6.635, 5.569, 24.276], [2.729, 5.948, 12.705], [8.387, 1.614, 23.9], [1.453, 7.7, 20.344], [8.386, 8.331, 22.517], [3.135, 0.315, 24.27], [4.886, 1.61, 23.902], [1.475, 2.75, 20.093], [1.172, 0.67, 19.921], [10.386, 6.747, 19.691], [8.97, 10.003, 14.712], [1.209, 9.48, 14.962], [10.092, 1.804, 15.878], [2.846, 0.048, 19.073], [3.042, 3.938, 20.741], [5.956, 1.484, 16.954], [10.575, 0.43, 14.471], [8.817, 4.171, 11.506], [7.932, 0.934, 12.225], [2.917, 3.607, 15.934], [10.106, 9.124, 20.652], [2.416, 1.037, 17.555], [1.994, 3.739, 18.332], [9.831, 5.873, 17.701], [8.268, 2.801, 12.749], [6.762, 7.782, 15.803], [1.116, 2.55, 16.831], [6.178, 9.94, 16.825], [4.717, 4.446, 18.656], [7.907, 6.462, 12.334], [3.384, 1.556, 20.118], [3.478, 8.362, 16.324], [5.344, 0.482, 12.569], [4.992, 5.932, 16.509], [6.466, 5.614, 14.768], [5.194, 8.238, 16.931]]}, "notes_on_the_results": {"known_limit": "Where our DFT code holds a lanthanide's 4f shell in the core, it uses pslibrary's PAW files with an added f projector. That projector was set by agreement with VASP, so a repeat in VASP isn't wholly independent. "}, "run_times": ["melt and quench of 2 cells with the learned potential PET-MAD, 64 runs (170 atoms): 2,599 to 6,915 s each on 4 vCPUs (AMD EPYC, Intel Xeon).", "r²SCAN relaxation in our DFT code, 128 runs (170 atoms): 125 to 1,267 s each on 16 vCPUs (AMD EPYC, Intel Xeon).", "HSE06 single point in our DFT code, 4 runs (170 atoms): 543 to 1,200 s each on 16 vCPUs (AMD EPYC, Intel Xeon)."]}